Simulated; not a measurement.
{"formula": "ScCu", "space_group": "Pm-3m", "property": "relaxed structure and ground state", "method": {"name": "r²SCAN0", "program": "dft", "in_general": "The crystal is relaxed with density functional theory in a plane-wave PAW code, using r²SCAN0, a hybrid of r²SCAN with a quarter of exact exchange, with spin. DFT starts from a learned potential's guess (PET-MAD or PET-OMat) where that lies near the starting structure, and from the starting structure too where the guess goes far. A few collinear magnetic orders are tried wherever a moment survives, and the relaxation keeps the starting symmetry unless such an order lowers it. All this is at 0 K, for perfectly ordered crystals, without zero-point energy, spin–orbit coupling, a Hubbard U or long-range dispersion forces. Here r²SCAN relaxes each crystal first and searches its magnetic orders. r²SCAN0 then relaxes it again on a coarser k-mesh, and its energy is corrected to the usual mesh by the change that r²SCAN shows between the two. In HSE06, where we tested it, that leaves an error of about 2 meV per atom in an insulator, and up to 20 in a metal. Where both functionals give a crystal no moments and a gap of over 0.15 eV, and r²SCAN shows that the coarser mesh displaces its structure, that is corrected in the same way."}, "notes": ["r²SCAN0 began from r²SCAN's result, and ran on a coarser k-mesh. Its energy is corrected to the usual mesh by the change that r²SCAN shows between the two, which in a metal leaves it uncertain by 5 to 20 meV per atom."], "values": {"volume_Å3_per_atom": 17.17, "density_g_per_cm3": 5.25, "formation_energy_eV_per_atom": -0.236, "band_gap_eV": 0.0, "magnetic_order": "none"}, "structure": {"cell": {"a": 3.251}, "sites": [["Sc", "1a", 0, 0, 0], ["Cu", "1b", 0.5, 0.5, 0.5]], "relaxed_in": "r²SCAN0", "starting_structure": "a measured one from the Crystallography Open Database", "before_relaxation": {"space_group": "Pm-3m", "cell": {"a": 3.256}, "sites": [["Sc", "1a", 0, 0, 0], ["Cu", "1b", 0.5, 0.5, 0.5]]}}, "measured": ["Measured at an unlisted temperature: a = 3.256 Å (Transactions of the Metallurgical Society of AIME 224, 1082, 1962; COD 1523972). The relaxed volume is 0.5% smaller."], "notes_on_the_results": {"notes": ["Relaxed ScCu: space group Pm-3m, 2 atoms in the primitive cell, 17.17 Å³ per atom, 5.25 g/cm³", "Neighbours: Sc has 8 Cu at 2.82 Å and 6 Sc at 3.25 Å. Cu has 8 Sc at 2.82 Å and 6 Cu at 3.25 Å.", "Formation energy: −0.236 eV per atom, from hcp Sc (space group P6_3/mmc, ferromagnetic in the lowest state that our search found in r²SCAN0, unlike the real metal) and fcc Cu (space group Fm-3m).", "Magnetism: no moments. No lower state with moments came from a search in r²SCAN.", "r²SCAN had relaxed the crystal to 16.95 Å³ per atom.", "Band gap (r²SCAN0): none, so it is a metal."]}, "run_times": {"this_calculation": ["r²SCAN single point, 11 runs: from 3 s (2 atoms, 1,458 k-points, light settings) to 7 s (2 atoms, 6,912 k-points) on 4 vCPUs, summing to 56 s.", "r²SCAN relaxation (2 atoms, 2,916 k-points, 5 steps): 4 s on 4 vCPUs (Intel Xeon 6975P-C).", "r²SCAN relaxation (2 atoms, 6,912 k-points, 4 steps): 3 s on one H100 GPU.", "r²SCAN0 relaxation (2 atoms, 1,372 k-points, 4 steps): 2.0 min on 16 vCPUs (Intel Xeon).", "Together these used 36 vCPU-minutes and 3 s of an H100."]}}